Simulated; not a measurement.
{"formula": "FeNi2Au", "space_group": "I4/mmm", "property": "optical response and colour of a metal", "method": {"name": "r²SCAN", "program": "dft", "known_error": "In our tests on 21 metals, its reflectance near 633 nm missed the measured one by 4 percentage points in the median, but by 19 to 28 in copper, TiN and AuAl₂, and in an earlier test by 38 in VN."}, "notes": ["The spectrum is that of independent particles, without local fields or spin–orbit coupling. The free electrons' damping isn't calculated, but taken as 0.1 eV. The transitions between bands are smeared by 0.1 eV, and their lifetimes, which would smooth peaks and dips, are left out.", "A reflectance is a flat surface's at normal incidence, and the colour is that of its mirror reflection in daylight. They and ε are means over polarisations. The film is free-standing and has that mean ε, and the sunlight is AM1.5G. The sphere is far smaller than the wavelength, and a value for a range is a mean over photon energy.", "r²SCAN puts the filled d bands of Au too high, so any transitions from them begin too low, in a true metal by some tenths of an eV. These are the figures of the magnetic order that is given, and can change much with that order. The plasma energy and colour can be far off if the moments are false.", "The lowest plasmon is taken as the first energy at which ε₁ rises through zero with an ε₂ under 2, or under 5 if that zero is sharp. The strongest peak of energy loss can lie far higher. Over 8 eV ε₁ often grazes zero, so the plasmon can be many eV wide, and another zero could have counted. Its energy hasn't been tested against measurement.", "The remaining notes are on the crystal's structure and ground state.", "r²SCAN puts the magnetic metals Cr, Fe and Co too low in energy beside many of their compounds, so one that has been made can seem unstable, most of all where that element is among its competing phases.", "r²SCAN can give a metal moments that are too large, or that the real one lacks, and can choose the wrong order."], "structure": {"cell": {"a": 3.766, "c": 7.136}, "sites": [["Fe", "2a", 0, 0, 0], ["Ni", "4d", 0, 0.5, 0.25], ["Au", "2b", 0, 0, 0.5]], "relaxed_in": "r²SCAN", "starting_structure": "a calculated one from the Alexandria database"}, "values": {"unscreened_plasma_energy_of_free_electrons_eV": 6.19, "least_unscreened_plasma_energy_over_polarisations_eV": 5.92, "polarisation_of_plasmon_and_onset": "along c", "lowest_plasmon_eV": 10.38, "interband_onset_eV": null, "reflectance_percent": {"450 nm": 65, "550 nm": 67, "633 nm": 68, "650 nm": 68}, "permittivity_at_633_nm": {"ε1": -13, "ε2": 27}, "interband_ε2": {"0.5 eV": 52, "0.75 eV": 29, "1 eV": 26, "1.25 eV": 29, "1.5 eV": 36, "2 eV": 25, "3 eV": 10, "5 eV": 5.1}, "plasmonic_quality_−ε1/ε2_at_633_nm": 0.48, "colour_CIELAB": {"L*": 86, "a*": -1, "b*": 2, "C*": 2}, "sunlight_absorbed_by_an_opaque_piece_percent": 32, "daylight_through_a_10_nm_film_percent": 18, "width_of_hyperbolic_range_eV": 0.0, "absorption_of_a_small_sphere_in_water_um2_per_um3": {"400 to 700 nm": 14, "700 to 1350 nm": 4.2}, "mean_interband_ε2_from_800_to_2500_nm": 32}, "ground_state": {"method": "r²SCAN", "program": "dft", "energy_above_hull_meV_per_atom": 94, "magnetic_order": "ferromagnetic"}, "notes_on_the_results": {"notes": ["The free electrons' plasma energy is 6.19 eV (5.9 across c and 6.7 along c). The plasmon is given for light polarised along c, where the crystal conducts best. That polarisation's ε₁ first rises through zero at 1.33 eV, but with an ε₂ of 35 that is too damped to count as a plasmon. The lowest zero that is sharp, or has little loss, is the plasmon at 10.38 eV.", "Up to 8 eV, the mean ε₂ of the transitions between bands has a local peak of 37 at 1.5 eV. For light polarised along c, the ε₂ of the transitions between bands is already over 1 at 0.3 eV, the lowest energy that is looked at, so no onset is given. A clear window, in which it stays under 1 just above the plasmon, is looked for only where the plasmon lies under 5 eV.", "At 633 nm, depending on the polarisation, it reflects 66% across c and 72% along c, a contrast of 7 points by the unrounded values.", "The absorption of a small sphere of it in water has no strong, clear peak between 0.5 and 5 eV, but rises to 90 μm² per μm³ by 5 eV. The sphere's plasmon needs ε₁ near −3.5 and a small ε₂.", "From 7.57 eV to 7.88 eV, ε₁ is negative for one polarisation and positive for another, and that is the widest of several such stretches. But to count as hyperbolic it has to be larger in size than ε₂ in both, and no such range is 0.05 eV wide. Within that stretch it comes nearest at 7.76 eV, where ε is −0.29 + 4.2i across c and 0.06 + 3.8i along c."]}, "run_times": {"this_property": ["r²SCAN single point with independent-particle optics (4 atoms, 4,500 k-points, 2,250-point k-mesh for the optics, 71 bands, k·p interpolation between the k-points, spin-polarised): 4.2 min on 4 vCPUs (Intel Xeon)."]}}